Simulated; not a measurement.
{"formula": "RbEuS2", "space_group": "R-3m", "property": "band gap", "method": {"name": "HSE06, without phonons or spin–orbit coupling", "program": "dft", "known_error": "We have no test on trivalent europium, whose empty 4f level may set the gap, and in our tests on three chalcogenides of divalent europium, whose gaps start from 4f levels, HSE06 was 1 to 1.5 eV narrower than the measured gap."}, "notes": ["The least direct gap is taken within one spin.", "HSE06 with spin–orbit coupling isn't set up here for magnets.", "Spin–orbit coupling, which is left out, splits a partly filled f shell, and may change this gap markedly.", "Coordinates of k are in the reciprocal axes of the conventional cell.", "The remaining notes are on the crystal's structure and ground state.", "r²SCAN can make the volume of a compound of divalent Eu 5% too small. It also binds trivalent Eu too weakly, by about 0.6 eV for each Eu atom beyond its usual error, in our test against measurement."], "caution": "The crystal's structure or ground state is in some doubt; see the notes after the results.", "structure": {"cell": {"a": 4.186, "c": 22.537}, "sites": [["Rb", "3a", 0, 0, 0], ["Eu", "3b", 0, 0, 0.5], ["S", "6c", 0, 0, 0.2315]], "relaxed_in": "r²SCAN+rVV10", "starting_structure": "a measured one from the Crystallography Open Database"}, "values": {"band_gap_eV": 1.06, "gap_type": "indirect", "valence_top_at": "Γ", "conduction_bottom_at": "zone-boundary point k = (0.5, 0, 0.5)", "least_direct_gap_eV": 1.5, "least_direct_gap_at": "zone-boundary point k = (0, 0, 1.5)", "band_gap_with_spin_orbit_eV": null}, "ground_state": {"method": "r²SCAN+rVV10", "program": "dft", "energy_above_hull_meV_per_atom": 28, "band_gap_eV": 0.0, "magnetic_order": "ferromagnetic", "kind_of_order_is_decided_in_this_method": false}, "notes_on_the_results": {"notes": ["Both edges belong to the majority spin.", "The structure was relaxed as a metal's, since r²SCAN+rVV10 leaves it no gap.", "The remaining notes are on the crystal's structure and ground state.", "Its Eu has a moment of about 6 μB, which marks it as trivalent, or nearly so. The real trivalent ion has no moment in its ground state, since its orbital moment, which is left out here, cancels its spin. r²SCAN+rVV10 also puts its one empty majority-spin 4f level at or just above the Fermi level, which closes any real gap or makes it far too narrow.", "The magnetic order is undecided, since the lowest states are too close to rank with confidence.", "r²SCAN puts europium's filled 4f states too high, which often closes a gap, and then makes its magnetic order unreliable. In that functional the crystal's electrons nearly fill whole bands, so the real one may well be a semiconductor.", "r²SCAN+rVV10 can choose the wrong magnetic order in a metal."]}, "run_times": {"this_property": ["HSE06 single point with band energies (4 atoms, 196 k-points, bands at 4 k-points, spin-polarised): 22 s on 16 vCPUs (AMD EPYC)."]}}